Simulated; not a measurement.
{"formula": "B4C", "space_group": "Cm", "property": "a dopant's or impurity's charge states, levels and formation energy", "of": {"defect": "Bi on C's site", "site": ["C", "2a", 0.1965, 0, 0.9944]}, "series": ["Guests on C's site in B4C (Cm)", "Bi on C's site in different crystals"], "results": {"r²SCAN": {"method": {"name": "r²SCAN supercell at one k-point, searched from several starting structures in PBEsol, corrected for its size, and set against HSE06's band edges, with the energies of the states that are stable or nearly so from a larger supercell of 315 atoms", "program": "VASP 6.6.1 for the supercells and the alignment of the band edges, and our DFT code for the host's permittivities, gap in HSE06 and competing phases, with our own scripts for the search, the relaxations and the size correction", "known_error": "As it's run here, 16 levels of single donors were 0.12 eV from measured ones on average, or 39% of their mean depth. It gave no value for 4 more, which may be the harder ones. The tests of the method as it's run here weren't blind: the calculation, and our rules for which values count, were refined after results on those cases had been seen, though nothing was fitted to them. With earlier builds and no larger supercell, a blind test missed our pass mark on 20 donors, whose depths were 0.15 eV from measured ones on average (75% of the mean depth). Formation energies were checked only for 8 interstitial 3d metals in Si, and were 0.43 eV (16%) from measured ones on average, and mostly too low.", "formation_energies": "They are VASP's, all lowered by 0.28 eV, which is our DFT code's difference from it on single points at a charge of +1, each with its own elements. That is because VASP's PAW files here are lighter."}, "values": {"host_band_gap_in_HSE06_eV": 3.8, "transition_levels": [{"charges": "+1/-1", "above_valence_band_eV": 2.89, "below_conduction_band_eV": 0.91}], "formation_energy_with_fermi_level_at_valence_band_top_eV": {"+3": 6.94, "+2": 6.78, "+1": 6.12, "0": 9.27, "-1": 11.9, "-2": 15.82, "-3": 20.02}, "formation_energy_with_fermi_level_in_mid_gap_eV": 8.01, "growth_for_these_energies": {"favours_the_defect": "most", "chemical_potentials_from_elements_at_0_K_eV": {"Bi": 0.0, "C": -0.55}, "in_equilibrium_with": ["elemental Bi", "solid B₁₃C₂ from the Materials Project"]}, "capture_of_a_carrier": {"captures": "hole", "zero_phonon_line_eV": 2.64, "relaxation_energy_eV": 0.42, "mean_phonon_energy_meV": 86, "huang_rhys_factor": 4.9, "classical_barrier_to_nonradiative_capture_eV": 2.96, "emission_peak_if_radiative_eV": 2.22}}, "bader_charges": {"method": "Bader's partition of r²SCAN's density in our DFT code, on VASP's structures and spins, in units of e. They are usually much smaller than formal charges.", "by_the_cell's_charge": {"+1": {"guest": 0.3, "atom_that_it_replaces": -2.07, "nearest_neighbours": [{"element": "B", "count": 6, "mean_charge": -0.02, "in_the_perfect_crystal": 0.59}]}, "−1": {"guest": 0.43, "atom_that_it_replaces": -2.07, "nearest_neighbours": [{"element": "B", "count": 6, "mean_charge": -0.04, "in_the_perfect_crystal": 0.59}]}}}, "second_code": {"method": "Our DFT code repeated the stable states in r²SCAN as single points on VASP's structures and spins, with its own PAW files and its own energies of the elements. It then searched each for a lower electronic state, with the spin free and the atoms held. The structures, the band edges, any change in a larger supercell and any hydrogen-like estimate are taken from the first calculation, so those aren't checked.", "levels_above_valence_band": {"(+1/−1)": {"VASP_eV": 2.89, "dft_eV": 2.88, "difference_as_percent_of_the_gap": -0.3}}, "formation_energy_from_the_elements_in_mid_gap": {"VASP_eV": 8.85, "dft_eV": 8.56, "difference_as_percent": -3.2}, "search_by_charge": {"+1": "It found no state more than 0.05 eV lower.", "−1": "It found no state more than 0.05 eV lower."}}, "g0w0": {"method": "Our DFT code ran G₀W₀ from r²SCAN, without spin–orbit coupling, on the host's own cell, with a k-mesh of 4×4×4, and on the defect's closed shells, with the supercell's 120 sites and one k-point. A closed shell's quasiparticle gives the level with the atoms held, and our own code corrects that for the cell's size, taking its charge as a point. VASP's energy of the relaxation that follows is added where an electron leaves, and subtracted where one arrives. A level that takes several electrons at once is the mean of its steps. These levels weren't converged in the cell's size or checked against measurements, and a d or f level can depend strongly on the functional from which G₀W₀ starts.", "host's_gap_eV": 4.06, "levels": {"(+1/−1)": {"r²SCAN's_level_as_percent_of_HSE06's_gap": 76, "G₀W₀'s_level_above_its_valence_band_eV": 2.93, "as_percent_of_its_gap": 72, "steps": [{"to_charge": 0, "G₀W₀'s_level_with_the_atoms_held_eV": 3.56, "r²SCAN's_relaxation_energy_eV": 0.42, "change_in_a_larger_supercell_eV": 0.08}, {"to_charge": 0, "G₀W₀'s_level_with_the_atoms_held_eV": 2.1, "r²SCAN's_relaxation_energy_eV": 0.42, "change_in_a_larger_supercell_eV": 0.12}]}}}}, "HSE06": {"method": {"name": "HSE06 supercell at one k-point, with the atoms relaxed from where r²SCAN left them after a search in PBEsol, and corrected for its size, with r²SCAN's changes of energy in a larger supercell of 315 atoms", "program": "Our DFT code, after the semilocal runs in VASP 6.6.1, with our own scripts for the search, the relaxations and the size correction", "known_error": "As it's run here, 19 levels of single donors were 0.10 eV from measured ones on average, or 32% of their mean depth. It gave no value for 1 more, which may be the harder ones. The tests of the method as it's run here weren't blind: the calculation, and our rules for which values count, were refined after results on those cases had been seen, though nothing was fitted to them. With an earlier build of VASP, no larger supercell and the atoms held, a blind test missed our pass mark on 20 donors, whose depths were 0.13 eV from measured ones on average (59% of the mean depth)."}, "values": {"host_band_gap_eV": 3.81, "stable_charges": [1, -1], "transition_levels": [{"charges": "+1/-1", "above_valence_band_eV": 2.85, "below_conduction_band_eV": 0.95}]}}, "DD-RSH-CAM": {"method": {"name": "DD-RSH-CAM supercell at one k-point, with the atoms relaxed from where r²SCAN left them after a search in PBEsol, and corrected for its size, with r²SCAN's changes of energy in a larger supercell of 315 atoms", "program": "Our DFT code, after the semilocal runs in VASP 6.6.1, with our own scripts for the search, the relaxations and the size correction", "known_error": "As it's run here, 20 levels of single donors were 0.15 eV from measured ones on average, or 50% of their mean depth, and mostly too deep. The tests of the method as it's run here weren't blind: the calculation, and our rules for which values count, were refined after results on those cases had been seen, though nothing was fitted to them. With an earlier build of VASP, no larger supercell and the atoms held, a blind test missed our pass mark on 17 donors, whose depths were 0.19 eV from measured ones on average (79% of the mean depth)."}, "values": {"host_band_gap_eV": 4.02, "stable_charges": [1, -1], "transition_levels": [{"charges": "+1/-1", "above_valence_band_eV": 2.94, "below_conduction_band_eV": 1.07}]}}}, "formation_energy_from_the_elements_in_mid_gap": {"about": "The guest comes from its element at 0 K, and any atom that it replaces returns to its own, so no compound limits their chemical potentials. The Fermi level is in the middle of HSE06's gap, and each method has its own lowest charge there. The elements have r²SCAN's structures and magnetic orders in each method, but for weak moments and moves worth under 0.05 eV, and any change that r²SCAN found in a larger supercell is added in each. Unless it's noted otherwise, the r²SCAN and rev-vdW-DF2 values are VASP's, shifted by our DFT code's difference from it on single points in r²SCAN. The HSE06 value comes from the same code and supercells as its levels, with no dispersion forces. The rev-vdW-DF2 value comes from single points in VASP on r²SCAN's structures and spins, at each charge within 0.5 eV of the lowest in r²SCAN. HSE06's and rev-vdW-DF2's formation energies haven't been checked against measurements. The shift of VASP's values is 0.28 eV downwards.", "r²SCAN": {"program": "VASP, shifted towards our DFT code", "energy_eV": 8.56}, "HSE06": {"program": "our DFT code", "charge": 1, "energy_eV": 8.36, "by_charge_with_fermi_level_at_valence_band_top_eV": {"+1": 6.46, "−1": 12.17}}, "rev-vdW-DF2": {"program": "VASP, shifted towards our DFT code", "charge": 1, "energy_eV": 8.39}}, "explaining_quantities": {"about": "These are for the first supercell, and the charges that came out stable, except those whose energy is only an estimate. Each functional relaxes from the last one's structure, and stops once it's predicted to gain under 8 meV more (16 in r²SCAN, after its first step), so distances may be a few hundredths of an Å off its own minimum, or still the last one's. One k-point can split bonds that should be equal, by as much as 6% for a soft centre in a narrow gap, and so a splitting of that size doesn't show a real distortion. A guest's move off its site may be false too. Orbitals are Kohn–Sham ones at the supercell's one k-point, which misses the band edges, and count from that functional's own valence-band top with no correction for the cell's charge, so they aren't transition levels. The nearest atoms needn't all be bonded.", "host_band_edges_on_r²SCAN's_structure_with_the_mean_potentials_aligned": {"r²SCAN": {"valence_band_top_eV": 0.0, "conduction_band_bottom_eV": 3.24}, "HSE06": {"valence_band_top_eV": -0.43, "conduction_band_bottom_eV": 3.37}}, "host_static_permittivity_in_r²SCAN_principal_values": [7.3, 8.0, 8.2], "r²SCAN": {"moments_and_shares": "within VASP's atomic spheres", "nearest_atoms_of_the_replaced_atom_Å": {"B": [1.66, 1.73, 1.76, 1.76, 1.76, 1.77]}, "by_charge": {"+1": {"nearest_atoms_Å": {"B": [1.96, 2.17, 2.17, 2.25, 2.25, 2.27]}, "guest_off_its_site_Å": 0.39, "largest_move_of_a_host_atom_Å": 0.6, "the_cell's_moment_μB": 0, "highest_filled_orbital": {"eV": -0.12, "percent_on_the_guest": 13}, "lowest_empty_orbital": {"eV": 3.24, "percent_on_the_guest": 7}}, "-1": {"nearest_atoms_Å": {"B": [2.02, 2.19, 2.2, 2.21, 2.31, 2.34]}, "guest_off_its_site_Å": 0.45, "largest_move_of_a_host_atom_Å": 0.84, "the_cell's_moment_μB": 0, "highest_filled_orbital": {"eV": 1.55, "percent_on_the_guest": 6}, "lowest_empty_orbital": {"eV": 3.32, "percent_on_the_guest": 2}}}}, "HSE06": {"moments_and_shares": "Hirshfeld's and Voronoi's, in our DFT code", "nearest_atoms_of_the_replaced_atom_Å": {"B": [1.66, 1.73, 1.76, 1.76, 1.76, 1.76]}, "by_charge": {"+1": {"nearest_atoms_Å": {"B": [1.96, 2.15, 2.15, 2.22, 2.23, 2.24]}, "guest_off_its_site_Å": 0.37, "largest_move_of_a_host_atom_Å": 0.59, "the_cell's_moment_μB": 0, "highest_filled_orbital": {"eV": -0.21, "percent_on_the_guest": 6}, "lowest_empty_orbital": {"eV": 3.83, "percent_on_the_guest": 3}}, "-1": {"nearest_atoms_Å": {"B": [2.01, 2.17, 2.19, 2.2, 2.3, 2.33]}, "guest_off_its_site_Å": 0.44, "largest_move_of_a_host_atom_Å": 0.83, "the_cell's_moment_μB": 0, "highest_filled_orbital": {"eV": 1.62, "percent_on_the_guest": 3}, "lowest_empty_orbital": {"eV": 3.89, "percent_on_the_guest": 0}}}}, "DD-RSH-CAM": {"moments_and_shares": "Hirshfeld's and Voronoi's, in our DFT code", "nearest_atoms_of_the_replaced_atom_Å": {"B": [1.66, 1.73, 1.76, 1.76, 1.76, 1.76]}, "by_charge": {"+1": {"nearest_atoms_Å": {"B": [1.97, 2.16, 2.16, 2.23, 2.23, 2.24]}, "guest_off_its_site_Å": 0.37, "largest_move_of_a_host_atom_Å": 0.6, "the_cell's_moment_μB": 0, "highest_filled_orbital": {"eV": -0.22, "percent_on_the_guest": 7}, "lowest_empty_orbital": {"eV": 4.03, "percent_on_the_guest": 3}}, "-1": {"nearest_atoms_Å": {"B": [2.02, 2.16, 2.2, 2.21, 2.3, 2.33]}, "guest_off_its_site_Å": 0.44, "largest_move_of_a_host_atom_Å": 0.83, "the_cell's_moment_μB": 0, "highest_filled_orbital": {"eV": 1.58, "percent_on_the_guest": 3}, "lowest_empty_orbital": {"eV": 4.09, "percent_on_the_guest": 1}}}}}, "structure": {"host": {"relaxed_in": "r²SCAN", "relaxed_by": "our DFT code", "cell": {"a": 8.752, "b": 5.594, "c": 5.045, "beta": 118.81}, "sites": [["B", "2a", 0, 0, 0], ["B", "2a", 0.1853, 0, 0.6569], ["B", "2a", 0.3835, 0, 0.6313], ["B", "2a", 0.694, 0, 0.8085], ["B", "4b", 0.0249, 0.1624, 0.324], ["B", "4b", 0.1327, 0.2567, 0.1186], ["B", "4b", 0.251, 0.2543, 0.5142], ["B", "4b", 0.3567, 0.1609, 0.3041], ["C", "2a", 0.1965, 0, 0.9944], ["C", "2a", 0.5729, 0, 0.9234], ["C", "2a", 0.8176, 0, 0.701]], "starting_structure": "a calculated one from the Alexandria database"}, "defect_in_r²SCAN": {"supercell_vectors_Å": [[-4.862, 0.0, 8.841], [-8.752, -5.594, 0.0], [8.752, -5.594, 0.0]], "the_16_nearest_atoms_from_the_guest_by_charge_Å": {"+1": [["B", 0.63, 0.0, -1.85], ["B", 0.31, 1.07, 1.86], ["B", 0.31, -1.06, 1.86], ["B", -1.36, -1.58, 0.84], ["B", -1.36, 1.58, 0.85], ["B", -2.25, 0.0, 0.29], ["B", 2.31, 0.0, -1.6], ["B", 0.06, -2.84, -0.65], ["B", 0.06, 2.84, -0.65], ["B", 1.42, 1.47, -2.12], ["B", 1.42, -1.47, -2.12], ["C", 3.09, 0.0, -0.18], ["B", -0.28, 0.0, 3.1], ["B", 1.74, -1.93, 1.72], ["B", 1.74, 1.94, 1.72], ["C", -1.27, -2.85, -0.1]], "-1": [["B", 0.56, -0.26, -1.93], ["B", -1.57, 1.37, 0.65], ["B", 0.31, -1.31, 1.75], ["B", 0.75, 0.45, 2.03], ["B", -1.38, -1.74, 0.66], ["B", -2.33, -0.22, 0.1], ["B", -0.02, 2.57, -0.78], ["B", -1.07, 1.19, 2.29], ["B", 2.26, -0.24, -1.75], ["B", 1.36, 1.22, -2.26], ["B", 1.79, 1.68, 1.58], ["C", -1.37, 2.66, -0.28], ["B", -0.42, -0.28, 3.03], ["B", 0.02, -2.99, -0.79], ["C", 3.07, -0.24, -0.33], ["C", 1.34, 2.51, -1.3]]}}}, "notes": {"on all the methods": ["Charges from +3 to −3 were calculated, in a supercell of 120 atoms whose images lie 10.1 Å apart. There, at one mean-value k-point, away from Γ, VASP relaxed 168 defect structures with PBEsol, and then, with r²SCAN, the best at each charge that the defect held. A relaxation stops, often at its first step in the second functional, once it is predicted to gain under 4 meV more in the first or 8 meV in the second (16 after its first step), and that gain is counted. One that runs out of steps may have up to 50 meV left. The size correction (after Kumagai and Oba) uses a static permittivity of 7.3 to 8.2 by axis. Of the structures in PBEsol, 40 began from random distortions on the reported site, at charges of +1, 0, −1 and −2, and three of these came to no usable end. Where PBEsol left other forms near the best there, the lowest few were relaxed in r²SCAN too. That stage, with its finds carried to nearby charges, lowered the first supercell's own state by 0.07 eV at −2. Each of three sites of C had its own search through the charges. The numbers here are for the site C1, on which the defect costs least in r²SCAN, to within 0.05 eV, at a charge of −1.", "Spin–orbit coupling is left out, and could move a level in the 6p shell of Bi by half an eV or more, though hardly one in its 6s shell.", "The levels on the other sites are only for information, and are from r²SCAN's energies in the first supercell, counted from HSE06's valence-band top. On C3 it costs 2.86 eV more in mid-gap, and has (+3/+2) at 1.00 eV; (+2/+1) at 1.51 eV; (+1/0) at 2.43 eV; (0/−1) at 2.44 eV.", "Only the nearest neighbours are listed, so longer bonds may be left out.", "An element's sites are numbered in the order in which the structure lists them.", "Every value leaves out spin–orbit coupling, which in r²SCAN hardly changes the host's gap.", "The host was relaxed with its symmetry kept. On a coarser k-mesh that both codes took, VASP's gap with the supercell's PAW files differs from our DFT code's in HSE06 by −0.003 eV (−0.1%), and in DD-RSH-CAM by −0.001 eV (+0.0%).", "DD-RSH-CAM's share of exact exchange comes from the electronic permittivity in r²SCAN, and wasn't made self-consistent. Fitted to the screening in the random-phase approximation on r²SCAN's bands, its inverse range is 1.51 Å⁻¹.", "The search can still miss a lower structure. In 91 settled defects of a random sample, twelve further random starting structures at each charge that they held lowered the least energy at some Fermi level by over 0.1 eV in 11, in r²SCAN's first supercell. The median of those falls was 0.4 eV (17% of the gap), and the largest 1.9 eV. Counting unstable charges too, 27 of 424 states fell by over 0.1 eV. This record's values include no such further random structures.", "At a charge of −2, the stage with random starts replaced the search's earlier state, for a gain of under 0.5 eV. That earlier state didn't go on to any larger supercell or hybrid, where it could be the lower. ", "To scale any error here, 0.1 eV is 2.6% of this crystal's gap in HSE06. The tests and other runs of ours that the methods' notes cite mostly used earlier builds of the programs."], "on r²SCAN": ["Aligned by the mean electrostatic potential, HSE06's valence-band top lies 0.43 eV below r²SCAN's, and its conduction-band bottom 0.13 eV above r²SCAN's, whose gap is 3.24 eV with the supercell's settings. Unless it is said below, a deep level stays put while those edges move, so its depth changes by that edge's shift.", "With r²SCAN, VASP also relaxed the states that are stable or nearly so in a larger supercell, of 315 atoms whose images lie 13.3 Å apart, and corrected them likewise. That changed their energies by −0.35 eV at +1, −0.27 eV at 0, −0.15 eV at −1 and −0.19 eV at −2. The results include those changes, while the structures and the relaxation that follows a capture are the first cell's. Any other charge takes the change of the nearest one that was repeated. Counting from the valence-band top, the first cell alone gave (+1/−1) at 2.79 eV. A still larger cell might move (+1/−1) and the formation energy by up to as much again, either way.", "The level (+1/−1) takes more than one electron at once (negative U), and there the charge 0 lies 0.26 eV higher.", "At a charge of +1, it has 6 B at 1.96 to 2.27 Å, where C had 6 B at 1.66 to 1.76 Å, and lies 0.4 Å off the site. At a charge of −1, it has 6 B at 2.02 to 2.34 Å, where C had 6 B at 1.66 to 1.76 Å, and lies 0.4 Å off the site, and one B atom has moved 0.8 Å away from the defect's site.", "At a charge of −3 it or the atoms near it can rearrange, but the best such structure that was found misses being stable by 0.53 eV where it comes nearest: it has 6 B at 2.09 to 2.35 Å, where C had 6 B at 1.66 to 1.76 Å, and lies 0.5 Å off the site, and 3 B atoms have moved 0.6 to 0.8 Å away from the defect's site.", "At a charge of −1 the defect can capture a hole from the valence-band top, which frees 2.64 eV. The atoms then move, by 1.4 amu^½ Å in mass-weighted distance, and give 0.42 eV to phonons, so the emission peaks at 2.22 eV. Of that relaxation, 0.04 eV is the correction for the cell's size, mostly for the ions' polarisation beyond it. The motion and its forces are only those within the cell. By the forces that set off that motion, the phonons' mean energy is 86 meV, and so the Huang–Rhys factor is 4.9. That makes the band 0.44 eV wide at half its height in the cold, and 0.46 eV at 300 K. The two states' parabolas cross 3.0 eV up, which is the classical barrier to capture without light. Any error in HSE06's gap passes into these energies. This capture is at the level (0/−1), 2.64 eV above the valence-band top and 1.16 eV below the conduction-band bottom. That isn't among the levels above, since the state at a charge of 0 misses being stable by 0.26 eV where it comes nearest. In that state, with one unpaired electron and 52% of the atoms' spin on three B, it has 6 B at 2.00 to 2.30 Å, where C had 6 B at 1.66 to 1.76 Å, and lies 0.4 Å off the site. Stiff modes rule the phonons' mean energy, so the Huang–Rhys factor is a lower bound. In our tests of an earlier version of this method in GaN, emission peaks were 0.15 to 0.9 eV too low, or 4 to 26% of its gap.", "The supercell's shape and volume were held, and the strain around this Bi reaches its images, so the formation energies may be too high or too low.", "At a charge of +2, where it isn't stable, the last carriers may be the band's own, which only so small a cell holds near the defect. The size correction reaches 2.9 eV in the first supercell, so the energy at a charge of +3 is less sure. HSE06 often makes so wide a gap too narrow, by a few tenths of an eV or, in the widest, by over 2 eV, so levels may lie further from one edge or both than is given, and one just inside the true gap may be missed. The edges' error also passes into the formation energies of charged states, and of those with a shallow or localised carrier.", "The chemical potentials rest on energies at 0 K in r²SCAN, by our DFT code, of the elements, the host and any competing phases, each relaxed within its symmetry and searched for lower magnetic states in small cells. Those phases were picked from lists of known and predicted crystals by earlier calculations and learned potentials' estimates, so one may have been missed. Unmeasured cells that seem to be only the host with a little of the guest weren't counted."], "on HSE06": ["Our DFT code then relaxed the perfect cell and seven of the defect's structures in HSE06, on the same lattice. The perfect cell's atoms hardly moved. The valence-band top and the gap of 3.81 eV are HSE06's by our DFT code for the crystal's own cell, whose atoms were relaxed likewise, but on a k-mesh and with its symmetry kept. That widened the gap by 0.01 eV.", "At each structure's end our DFT code searched for a lower electronic state, with the net spin free. The atoms were held in that search, so it can miss a state that is lower only once they have moved. For the states that count it found none more than 0.03 eV lower.", "With r²SCAN, VASP also relaxed the states that are stable or nearly so in a larger supercell, of 315 atoms whose images lie 13.3 Å apart, and corrected them likewise. That changed their energies by −0.35 eV at +1, −0.27 eV at 0, −0.15 eV at −1 and −0.19 eV at −2. HSE06 wasn't run in that cell, and its energies at those charges are given the same changes. A still larger cell might move a level by up to as much again, either way. Any other charge takes the change of the nearest one that was repeated.", "As the Fermi level rises through the gap, the defect's charge goes from +1 to −1. (+1/−1) lies 2.85 eV above the valence-band top and 0.95 eV below the conduction-band bottom. It takes more than one electron at once (negative U), and there the charge 0 lies 0.32 eV higher.", "Counting from the valence-band top, the study from r²SCAN's energies, in HSE06's gap of 3.80 eV on r²SCAN's structure, has (+1/−1) at 2.89 eV.", "At a charge of +1, it has 6 B at 1.96 to 2.24 Å, where C had 6 B at 1.66 to 1.76 Å, and lies 0.4 Å off the site. At a charge of −1, it has 6 B at 2.01 to 2.33 Å, where C had 6 B at 1.66 to 1.76 Å, and lies 0.4 Å off the site, and one B atom has moved 0.8 Å away from the defect's site.", "At a charge of −3 it can rearrange, but the best such structure that was found misses being stable by 0.44 eV where it comes nearest: it has 6 B at 2.08 to 2.34 Å, where C had 6 B at 1.66 to 1.76 Å, and lies 0.5 Å off the site, and 3 B atoms have moved 0.6 to 0.8 Å away from the defect's site.", "The defect's own relaxation in HSE06 gained 0.02 eV at +3, 0.02 eV at +2, 0.02 eV at +1, 0.02 eV at 0, 0.02 eV at −1, 0.03 eV at −2 and 0.02 eV at −3.", "The following capture's numbers are only for information, and aren't settled, since one of its two states isn't counted as stable. At a charge of −1 the defect can capture a hole from the valence-band top, which frees 2.54 eV. The atoms then move, by 1.5 amu^½ Å in mass-weighted distance, and give 0.46 eV to phonons, so the emission peaks at 2.08 eV. Of that relaxation, 0.04 eV is the correction for the cell's size, mostly for the ions' polarisation beyond it. The motion and its forces are only those within the cell. By the forces that set off that motion, the phonons' mean energy is 87 meV, and so the Huang–Rhys factor is 5.3. That makes the band 0.47 eV wide at half its height in the cold, and 0.49 eV at 300 K. The two states' parabolas cross 2.4 eV up, which is the classical barrier to capture without light. Any error in HSE06's gap passes into these energies. This capture is at the level (0/−1), 2.54 eV above the valence-band top and 1.27 eV below the conduction-band bottom. That isn't among the levels above, since the state at a charge of 0 misses being stable by 0.32 eV where it comes nearest. In that state, with one unpaired electron and 38% of the atoms' spin on three B, it has 6 B at 1.99 to 2.29 Å, where C had 6 B at 1.66 to 1.76 Å, and lies 0.4 Å off the site.", "HSE06 often makes so wide a gap too narrow, by a few tenths of an eV or, in the widest, by over 2 eV, so levels may lie further from one edge or both than is given, and one just inside the true gap may be missed."], "on DD-RSH-CAM": ["Our DFT code then relaxed the perfect cell and seven of the defect's structures in DD-RSH-CAM, on the same lattice. The perfect cell's atoms hardly moved. The valence-band top and the gap of 4.02 eV are DD-RSH-CAM's by our DFT code for the crystal's own cell, whose atoms were relaxed likewise, but on a k-mesh and with its symmetry kept. That narrowed the gap by 0.01 eV. DD-RSH-CAM's share of exact exchange falls from 100% at short range to 15% at long range, which is the inverse of the crystal's electronic permittivity, and is half way between at 0.3 Å.", "At each structure's end our DFT code searched for a lower electronic state, with the net spin free. The atoms were held in that search, so it can miss a state that is lower only once they have moved. For the states that count it found none more than 0.03 eV lower.", "With r²SCAN, VASP also relaxed the states that are stable or nearly so in a larger supercell, of 315 atoms whose images lie 13.3 Å apart, and corrected them likewise. That changed their energies by −0.35 eV at +1, −0.27 eV at 0, −0.15 eV at −1 and −0.19 eV at −2. DD-RSH-CAM wasn't run in that cell, and its energies at those charges are given the same changes. A still larger cell might move a level by up to as much again, either way. Any other charge takes the change of the nearest one that was repeated.", "As the Fermi level rises through the gap, the defect's charge goes from +1 to −1. (+1/−1) lies 2.94 eV above the valence-band top and 1.07 eV below the conduction-band bottom. It takes more than one electron at once (negative U), and there the charge 0 lies 0.31 eV higher.", "Counting from the valence-band top, the study from r²SCAN's energies, in HSE06's gap of 3.8 eV, has (+1/−1) at 2.89 eV. That puts (+1/−1) 0.91 eV below HSE06's conduction-band bottom.", "At a charge of +1, it has 6 B at 1.97 to 2.24 Å, where C had 6 B at 1.66 to 1.76 Å, and lies 0.4 Å off the site. At a charge of −1, it has 6 B at 2.02 to 2.33 Å, where C had 6 B at 1.66 to 1.76 Å, and lies 0.4 Å off the site, and one B atom has moved 0.8 Å away from the defect's site.", "At a charge of −3 it can rearrange, but the best such structure that was found misses being stable by 0.19 eV where it comes nearest: it has 6 B at 2.08 to 2.35 Å, where C had 6 B at 1.66 to 1.76 Å, and lies 0.5 Å off the site, and 3 B atoms have moved 0.6 to 0.8 Å away from the defect's site.", "The defect's own relaxation in DD-RSH-CAM gained 0.02 eV at +3, 0.01 eV at +2, 0.01 eV at +1, 0.01 eV at 0, 0.01 eV at −1, 0.02 eV at −2 and 0.01 eV at −3.", "The following capture's numbers are only for information, and aren't settled, since one of its two states isn't counted as stable. At a charge of −1 the defect can capture a hole from the valence-band top, which frees 2.63 eV. The atoms then move, by 1.6 amu^½ Å in mass-weighted distance, and give 0.46 eV to phonons, so the emission peaks at 2.17 eV. Of that relaxation, 0.04 eV is the correction for the cell's size, mostly for the ions' polarisation beyond it. The motion and its forces are only those within the cell. By the forces that set off that motion, the phonons' mean energy is 87 meV, and so the Huang–Rhys factor is 5.3. That makes the band 0.47 eV wide at half its height in the cold, and 0.49 eV at 300 K. The two states' parabolas cross 2.6 eV up, which is the classical barrier to capture without light. Any error in DD-RSH-CAM's gap passes into these energies. This capture is at the level (0/−1), 2.63 eV above the valence-band top and 1.39 eV below the conduction-band bottom. That isn't among the levels above, since the state at a charge of 0 misses being stable by 0.31 eV where it comes nearest. In that state, with one unpaired electron and 37% of the atoms' spin on three B, it has 6 B at 2.00 to 2.28 Å, where C had 6 B at 1.66 to 1.76 Å, and lies 0.4 Å off the site."]}, "run_times": ["HSE06 single point, with a search for lower states, in our DFT code, 2 runs (120 atoms): 161 to 424 s each on 8 vCPUs (AMD EPYC, Intel Xeon).", "HSE06 relaxation, with a search for lower states, in our DFT code, 8 runs (120 atoms): 82 to 1,090 s each on 8 vCPUs (AMD EPYC, Intel Xeon).", "HSE06 band edges of the host in our DFT code (15 atoms): 17 s on 16 vCPUs (AMD EPYC).", "HSE06 relaxation of the host's own cell in our DFT code (15 atoms): 28 s on 8 vCPUs (AMD EPYC).", "HSE06 band edges of the host in our DFT code (15 atoms): 174 s on 8 vCPUs (Intel Xeon).", "DD-RSH-CAM single point, with a search for lower states, in our DFT code, 2 runs (120 atoms): 174 to 240 s each on 8 vCPUs (AMD EPYC).", "DD-RSH-CAM relaxation, with a search for lower states, in our DFT code, 8 runs (120 atoms): 95 to 1,271 s each on 8 vCPUs (AMD EPYC, Intel Xeon).", "DD-RSH-CAM band edges of the host in our DFT code (15 atoms): 22 s on 16 vCPUs (AMD EPYC).", "DD-RSH-CAM relaxation of the host's own cell in our DFT code (15 atoms): 44 s on 8 vCPUs (AMD EPYC).", "DD-RSH-CAM band edges of the host in our DFT code (15 atoms): 63 s on 8 vCPUs (AMD EPYC).", "HSE06 single point of a reference in our DFT code, 2 runs (2 to 4 atoms): 16 to 22 s each on 8 vCPUs (AMD EPYC).", "r²SCAN single point, with a search for lower states, in our DFT code, 3 runs (120 atoms): 45 to 78 s each on 8 vCPUs (AMD EPYC, Intel Xeon).", "r²SCAN single point of a reference in our DFT code, 2 runs (2 to 4 atoms): 3 to 4 s each on 8 vCPUs (AMD EPYC).", "G₀W₀ of the host in our DFT code (15 atoms): 17 s on 16 vCPUs (AMD EPYC).", "G₀W₀ of a doped supercell in our DFT code, 2 runs (120 atoms): 40 s each on 16 vCPUs (AMD EPYC)."]}